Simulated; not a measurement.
{"formula": "Rb2K2Sb2O5", "space_group": "Cm", "property": "Bader charges", "method": {"name": "r²SCAN, with Bader's analysis of the density", "program": "our DFT code", "known_error": "In our tests on over 100 crystals, our DFT code's and VASP's mean charges of an element differed by 0.01 e in the median, and by about 0.3 e at most, in perchlorates, where our DFT code's match a calculation with all the electrons."}, "notes": ["A Bader charge is not an oxidation state: in a salt it's usually smaller, and in an alloy it also counts how the atoms share the space.", "Our own script averages the atoms' charges, and gives any maximum of the density on a bond between two like atoms of a non-metal or metalloid to those atoms.", "The values leave out spin–orbit coupling.", "The remaining notes are on the crystal's structure and ground state.", "The gap in r²SCAN is typically 20 to 30% too narrow, by our tests."], "structure": {"cell": {"a": 9.935, "b": 6.543, "c": 7.689, "beta": 97.77}, "sites": [["Rb", "2a", 0, 0, 0], ["Rb", "2a", 0.3282, 0, 0.3594], ["K", "2a", -0.003, 0, 0.5054], ["K", "2a", 0.6607, 0, 0.6454], ["Sb", "2a", 0.3579, 0, 0.8433], ["Sb", "2a", 0.6617, 0, 0.1909], ["O", "2a", 0.5545, 0, 0.9512], ["O", "4b", 0.0803, 0.2756, 0.2969], ["O", "4b", 0.3745, 0.2265, 0.6907]], "relaxed_in": "r²SCAN", "starting_structure": "a calculated one from the Open Quantum Materials Database"}, "values": {"mean_charges_e": {"Rb": 0.83, "K": 0.85, "Sb": 1.68, "O": -1.34}, "mean_basin_volumes_Å3": {"Rb": 26.9, "K": 21.0, "Sb": 28.3, "O": 19.0}}, "ground_state": {"method": "r²SCAN", "program": "our DFT code", "energy_above_hull_meV_per_atom": 14, "magnetic_order": "none"}, "run_times": {"this_property": ["Our DFT code, r²SCAN single point with Bader charges (11 atoms, 180 k-points): 50 s on 4 vCPUs (Intel Xeon)."]}}